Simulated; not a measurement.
{"material": "amorphous As₂₆Si₂₃Te₅₁", "nominal_atomic_percent": {"As": 26.0, "Si": 23.0, "Te": 51.0}, "how_its_cells_were_made": "A learned potential (a NEP) cooled 6 melts of about 100 atoms (starting temperature 1200 K) at 0.7 K/ps, under 0.3 GPa, and another, PET-MAD, annealed them. VASP, in r²SCAN+rVV10 without spin, then relaxed each glass's atoms and volume at 0 K. The melts were cooled under a load, which was chosen to bring six trial glasses near their measured densities. So fast a quench leaves more disorder than a real glass has, and the composition may really crystallise or unmix.", "cell": "Number 5 of 6. One cell's values scatter about the glass's.", "atoms_in_the_cell": {"As": 26, "Si": 23, "Te": 51}, "structure": {"method": "A learned potential's quench, last relaxed in r²SCAN+rVV10 by our DFT code.", "cubic_cell_side_angstrom": 14.863, "positions_angstrom": {"As": [[12.52, 12.36, 9.15], [3.15, 11.19, 12.04], [8.42, 12.78, 13.83], [7.66, 0.67, 3.14], [2.6, 2.69, 2.74], [1.44, 1.09, 4.28], [9.7, 14.18, 10.5], [1.81, 1.18, 10.49], [6.6, 7.47, 5.61], [13.53, 5.16, 9.01], [9.38, 6.93, 13.94], [6.15, 6.54, 8.94], [1.03, 5.45, 0.38], [13.79, 14.13, 12.24], [1.97, 3.61, 9.82], [5.61, 9.64, 6.5], [3.14, 6.36, 3.55], [3.6, 2.12, 7.32], [4.92, 6.1, 6.85], [0.94, 12.21, 11.38], [9.6, 12.93, 1.19], [13.66, 13.21, 3.12], [5.83, 7.32, 12.55], [6.21, 10.11, 10.38], [6.24, 12.31, 3.92], [10.96, 6.95, 4.44]], "Si": [[12.23, 9.12, 0.34], [14.84, 10.39, 12.64], [14.55, 11.13, 9.6], [13.21, 14.53, 9.87], [0.25, 1.28, 12.24], [13.24, 12.25, 6.87], [7.76, 0.6, 10.09], [8.84, 9.22, 14.14], [6.04, 12.31, 9.42], [7.41, 13.39, 2.1], [10.07, 4.97, 3.55], [12.72, 6.31, 2.93], [0.41, 0.01, 2.43], [1.11, 4.08, 13.33], [6.79, 8.84, 8.43], [2.66, 12.55, 3.02], [3.86, 10.31, 9.97], [3.8, 8.16, 7.0], [10.02, 6.51, 8.23], [11.63, 6.1, 6.55], [9.55, 14.67, 12.81], [0.6, 3.75, 2.04], [3.25, 4.12, 4.53]], "Te": [[3.35, 14.22, 4.78], [2.23, 1.84, 13.77], [5.63, 4.92, 13.67], [7.4, 0.55, 7.58], [5.57, 1.35, 1.76], [13.11, 14.38, 5.48], [8.4, 1.95, 13.56], [11.26, 5.66, 10.28], [0.54, 11.33, 3.65], [2.05, 8.09, 5.21], [4.44, 10.8, 2.73], [2.1, 9.24, 13.48], [6.01, 14.07, 11.24], [4.53, 3.32, 9.45], [7.97, 2.94, 10.92], [3.72, 5.65, 0.67], [9.81, 0.73, 1.56], [11.28, 1.23, 9.65], [11.9, 7.41, 13.35], [8.1, 10.52, 4.43], [13.83, 1.86, 1.49], [13.7, 3.37, 12.48], [1.81, 3.98, 6.6], [2.52, 8.33, 9.18], [14.54, 4.98, 4.05], [9.72, 3.0, 5.02], [5.25, 2.8, 5.39], [2.19, 5.52, 11.62], [10.03, 9.55, 1.52], [13.92, 8.31, 2.01], [10.09, 12.52, 4.78], [6.34, 9.09, 14.5], [5.9, 13.92, 0.14], [5.63, 7.2, 3.2], [11.32, 4.88, 1.37], [7.6, 4.63, 3.67], [0.55, 10.99, 7.2], [0.21, 0.64, 8.46], [7.81, 12.69, 7.66], [2.06, 13.75, 0.88], [8.21, 6.85, 11.58], [11.83, 0.33, 13.72], [12.41, 3.75, 7.03], [13.72, 9.05, 10.79], [9.33, 8.97, 8.19], [11.93, 10.58, 5.52], [9.67, 10.86, 12.42], [13.26, 11.3, 14.41], [13.66, 7.3, 7.45], [3.68, 12.33, 8.47], [8.03, 5.03, 7.82]]}}, "density": {"method": "The volume that VASP's r²SCAN+rVV10 gave after the learned potential's quench.", "known_error": "It was about 4% under the measured density in 32 chalcogenide glasses and films.", "g_per_cm3": 4.6}, "thermal_conductivity": {"method": "Calculated by the harmonic theory of Allen and Feldman, in r²SCAN+rVV10 without spin, by our plane-wave PAW DFT code. That relaxed the cell's atoms again at its volume, to 0.003 eV/Å, and found its force constants by perturbation theory, at 300 eV and Γ. They were interpolated to 4×4×4 wavevectors, with the long-ranged forces of the Born charges. A mode's diffusivity sums its couplings to the others by the heat flux, and we gave that sum's delta function a Gaussian's standard deviation of 0.38 meV, which is four spacings of the lower half of the modes. The modes have Bose–Einstein statistics, and the structure is frozen at every temperature. Anharmonicity, the long free paths of sound waves, any electrons' heat and a film's interfaces are left out.", "known_error": "It usually reads low, and it failed its check on changes. For about 35 chalcogenide glasses and films at room temperature, it gave a median of about 0.75 of the measured value, and 0.6 to 1.15 for eight in ten. Most bulk selenides read about 0.7, as did Ge₂Sb₂Te₅, the best-measured film, while one laboratory's films and two Te-rich glasses mostly read high. It followed the changes among bulk Ge–Ga–Se glasses, but among like tellurides it did worse than assuming none. Other temperatures are unchecked, and many such glasses soften or crystallise below 600 K.", "at_300_k_w_per_m_k": 0.106, "along_x_y_and_z_at_300_k_w_per_m_k": [0.118, 0.0874, 0.112], "by_temperature_w_per_m_k": {"100 K": 0.0972, "150 K": 0.102, "200 K": 0.104, "250 K": 0.105, "300 K": 0.106, "400 K": 0.107, "500 K": 0.107, "600 K": 0.107}}, "dielectric_response": {"method": "Perturbation theory in r²SCAN+rVV10 by our DFT code, on one shifted k-point, with the ions' part from the harmonic modes at Γ. One soft mode can dominate that part in a cell.", "known_error": "These weren't checked against measurements, and defect levels in a quenched cell's gap can inflate them. In 99 chalcogenide cells the electronic constant was a median 6% above that of a method in VASP, and the static one 9%. In this cell, the program warned that the k-points may be too few for this response.", "electronic_dielectric_constant": 10.3, "static_dielectric_constant": 13.3, "mean_born_charges_e": {"As": 0.1, "Si": 1.7, "Te": -0.82}}, "run_times": ["r²SCAN+rVV10 relaxation, perturbation theory with a field and Allen–Feldman sums in our DFT code (100 atoms): 740 s on 16 vCPUs (AMD EPYC)."]}